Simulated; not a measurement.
{"formula": "LaRhIrGe2", "space_group": "P4/nmm", "property": "orbital make-up of the electronic states", "method": {"name": "r²SCAN, with Löwdin's projections of the states", "program": "our DFT code", "known_error": "In our tests on 61 crystals, our DFT code and VASP agreed within 0.05 eV on a centre and 1 point on a share nine times in ten, but another choice of orbitals often changes a share by 10 to 60% of itself, and typically moves a centre by 0.1 eV, or by 0.3 for an early metal's d and 0.7 for a metal's p."}, "notes": ["Our DFT code projects the states on free atoms' orbitals, made orthogonal by Löwdin's method, and our own script averages over energy, so counts and shares are approximate.", "A shell's centre is the mean energy of the middle 80% of its filled states, over all its element's atoms, and its marks are the means around their 10% and 90% points. Its count includes its share of the bonds, so a formally empty shell has one too.", "Energies are from the Fermi level, and states are counted down to −12 eV, or −17 for La 5d, Ge 4s and Ge 4p. A shell may have gaps between its marks, so its centre is a mean and needn't be a level. Weight in a distant band can pull a mark far out, and the centre too.", "Densities of states are of both spins, and are converged to about 5%, except beside narrow peaks and in dips. Those at the Fermi level are averaged over about 0.1 eV, so beside a steep edge they take in its tail.", "The rest of the states lies in shells that aren't named, such as most elements' outer s, or in no orbital, as between the atoms. Most metals' empty p shells aren't projected on, so their neighbours' counts and shares take in part of that weight.", "The d shell of La is wide enough to take in part of the neighbours' states, so its weight in the filled states and at the Fermi level can be too high.", "The f shell of La is empty in the free atom, so its count is mixed in from other states, and its weight in the filled states and at the Fermi level depends much on the projection.", "These states are calculated without spin–orbit coupling, which would split Ir 5d."], "values": {"filled_shells": {"La 5d": {"electrons_per_atom": 2.1, "centre_eV": -2.83, "lower_mark_eV": -8.2, "upper_mark_eV": -0.3}, "La 4f": {"electrons_per_atom": 0.2, "centre_eV": -1.92, "lower_mark_eV": -5.1, "upper_mark_eV": -0.2}, "Rh 4d": {"electrons_per_atom": 8.4, "centre_eV": -2.79, "lower_mark_eV": -4.6, "upper_mark_eV": -1.4}, "Ir 5d": {"electrons_per_atom": 8.1, "centre_eV": -2.89, "lower_mark_eV": -5.2, "upper_mark_eV": -1.1}, "Ge 4s": {"electrons_per_atom": 1.4, "centre_eV": -9.21, "lower_mark_eV": -10.7, "upper_mark_eV": -4.3}, "Ge 4p": {"electrons_per_atom": 2.7, "centre_eV": -3.66, "lower_mark_eV": -6.6, "upper_mark_eV": -0.7}}, "states_at_the_fermi_level_per_eV_per_atom": 0.57, "mean_states_per_eV_per_atom_in_ranges_from_the_fermi_level": {"−1.5 to 0 eV": 0.54, "−0.3 to 0 eV": 0.56, "0 to 0.3 eV": 0.46, "0 to 1.5 eV": 0.48}, "shares_at_the_fermi_level_percent": {"Ge 4p": 27, "La 5d": 25, "Ir 5d": 19, "Rh 4d": 15, "Ge 4s": 4, "La 4f": 3, "the rest": 7}, "states_at_the_fermi_level_per_eV_per_atom_of_its_element": {"La 5d": 0.7, "La 4f": 0.091, "Rh 4d": 0.43, "Ir 5d": 0.54, "Ge 4s": 0.056, "Ge 4p": 0.38}}, "structure": {"origin_choice": 2, "cell": {"a": 4.312, "c": 10.061}, "sites": [["La", "2c", 0.25, 0.25, 0.2562], ["Rh", "2a", 0.75, 0.25, 0], ["Ir", "2c", 0.25, 0.25, 0.6274], ["Ge", "2b", 0.75, 0.25, 0.5], ["Ge", "2c", 0.25, 0.25, 0.8729]], "relaxed_in": "r²SCAN", "starting_structure": "a calculated one from the Open Quantum Materials Database"}, "ground_state": {"method": "r²SCAN", "program": "our DFT code", "energy_above_hull_meV_per_atom": 0, "magnetic_order": "none"}, "notes_on_the_results": {"notes": ["Within 1.5 eV of the Fermi level the density of states, per eV and atom and averaged over about 0.1 eV, is highest (0.67) at +0.75 eV. Within 1.5 eV of the Fermi level it is lowest (0.33) at the upper end of that range."]}, "run_times": {"this_property": ["Our DFT code, r²SCAN single point with density of states (10 atoms, 256 k-points, 1,575-point k-mesh for the density of states): 17 s on 16 vCPUs (AMD EPYC)."]}}